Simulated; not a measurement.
{"formula": "C7H6NNaO3S2", "space_group": "P2_12_12_1", "property": "spin–orbit splittings at the band edges", "method": {"name": "r²SCAN with spin–orbit coupling", "program": "dft", "known_error": "In our tests on 11 semiconductors with no atom heavier than tellurium, r²SCAN's split-off energies were typically 5% under the measured ones (in Carrier and Wei, arXiv:cond-mat/0403409), while its gaps are usually too narrow, and its spin splittings have had only one test against measurement (Sakano et al., arXiv:1205.3005)."}, "notes": ["The bands, and so the gap, were made self-consistent with spin–orbit coupling, with no atom moved.", "Coordinates of k are in the reciprocal axes of the conventional cell.", "The remaining notes are on the crystal's structure and ground state.", "The gap in r²SCAN+rVV10 is typically 20 to 30% too narrow, by our tests."], "structure": {"cell": {"a": 4.602, "b": 7.447, "c": 26.122}, "sites": [["Na", "4a", 0.0012, 0.1716, 0.2454], ["C", "4a", 0.0285, 0.3087, 0.4472], ["C", "4a", 0.1048, 0.4413, 0.9023], ["C", "4a", 0.0969, 0.8321, 0.6294], ["C", "4a", 0.0898, 0.4706, 0.4718], ["C", "4a", 0.173, 0.6022, 0.8783], ["C", "4a", 0.1487, 0.2692, 0.3996], ["C", "4a", 0.2244, 0.4034, 0.9499], ["O", "4a", 0.1739, 0.9345, 0.299], ["O", "4a", 0.1988, 0.2489, 0.6873], ["O", "4a", 0.2093, 0.5827, 0.7771], ["N", "4a", 0.1701, 0.9088, 0.6739], ["H", "4a", 0.1141, 0.7119, 0.0347], ["H", "4a", 0.0392, 0.9197, 0.3281], ["H", "4a", -0.0047, 0.4974, 0.5091], ["H", "4a", 0.1744, 0.2783, 0.9691], ["H", "4a", 0.1009, 0.1447, 0.3802], ["H", "4a", 0.1339, 0.0629, 0.8143], ["S", "4a", 0.001, 0.0995, 0.6815], ["S", "4a", 0.2117, 0.6285, 0.6107]], "relaxed_in": "r²SCAN+rVV10", "starting_structure": "a measured one from the Crystallography Open Database"}, "values": {"r²SCAN_gap_without_the_coupling_eV": 2.66, "r²SCAN_gap_with_the_coupling_eV": 2.66, "valence_top_at": "zone-boundary point k = (0.5, 0.5, 0)", "conduction_bottom_at": "zone-boundary point k = (0, 0.5, 0)", "valence_spin_splitting_meV": 0, "conduction_spin_splitting_meV": 0}, "ground_state": {"method": "r²SCAN+rVV10", "program": "dft", "energy_above_hull_meV_per_atom": 217, "magnetic_order": "none"}, "notes_on_the_results": {"notes": ["Without the coupling, neither edge is a threefold level that lies clear of the other bands, so no split-off energy is given.", "Spins at the valence edge: the band's two branches lie within 1 meV of each other. At the zone-boundary point k = (0.5, 0.5, 0) the level is fourfold, or nearly, so no one linear coefficient describes it.", "Spins at the conduction edge: the band's two branches lie within 1 meV of each other. At the zone-boundary point k = (0, 0.5, 0) the level is fourfold, or nearly, so no one linear coefficient describes it.", "The remaining notes are on the crystal's structure and ground state.", "Its volume ends 6% smaller than in the measured structure from which it began. The calculation leaves out thermal and zero-point expansion."]}, "run_times": {"this_property": ["r²SCAN single point, 2 runs (80 atoms): 14 s (15 k-points) and 30 s (48 k-points) on 16 vCPUs (AMD EPYC).", "r²SCAN single point with band energies, 2 runs (80 atoms, 15 k-points): 24 s (bands at 16 k-points) and 51 s (bands at 40 k-points) on 16 vCPUs (AMD EPYC).", "r²SCAN+SOC single point with band energies (80 atoms, 15 k-points, with a search for the band edges over many further k-points): 6.1 min on 16 vCPUs (AMD EPYC).", "Together these used 2.2 vCPU-hours."]}}